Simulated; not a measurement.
{"formula": "Ag3ReBr7", "space_group": "Cm", "property": "relaxed structure and formation energy", "method": {"name": "r²SCAN+rVV10", "program": "our DFT code"}, "notes": ["The values with spin–orbit coupling rest on a further run, with no atom moved and the spins started along c. All the others leave it out. In our tests on six compounds, our DFT code and VASP differed by 0.01 eV per atom on average in the coupling's effect on the formation energy.", "The hull is built from a list of measured and predicted phases of these elements, in the same method. Most of those were relaxed by a learned potential and then loosely by DFT, which in a few left the potential's cell as it was.", "In our tests the cohesive energies of 22 transition metals missed by 0.4 eV per atom on average, and a compound carries its elements' errors in proportion.", "A label such as Ag1 counts that element's sites, in the structure's order.", "The formation energy is relative to fcc Ag, hcp Re and solid Br₂.", "Our list of phases has no other structure of this formula, so none was compared.", "A non-collinear magnetic order, of which none was calculated, may be lower.", "Its gap is called direct or indirect in the zone of the magnetic cell, which is twice as large as the crystal's primitive cell and folds its bands.", "Without a U, the gap in r²SCAN+rVV10 of a compound with moments on an open d shell can be several times too narrow.", "With spin–orbit coupling a gap in r²SCAN+rVV10 is usually too narrow, so it needn't be nearer the real one than the gap without.", "The magnetic orders were compared without spin–orbit coupling, which is strong on Re, and can change which is lowest.", "r²SCAN+rVV10 can choose the wrong magnetic order, or give one to a crystal that really has none."], "caution": "Some of these results are doubtful; see the notes after them.", "structure": {"cell": {"a": 12.632, "b": 7.53, "c": 7.374, "beta": 117.53}, "sites": [["Ag", "2a", 0, 0, 0], ["Ag", "4b", 0.2424, 0.2001, 0.5349], ["Re", "2a", 0.6223, 0, 0.9697], ["Br", "2a", 0.5174, 0, 0.1764], ["Br", "2a", 0.7356, 0, 0.7502], ["Br", "2a", 1.0534, 0, 0.3848], ["Br", "4b", 0.26, 0.2587, 0.1731], ["Br", "4b", 0.4833, 0.2354, 0.7298]], "relaxed_in": "r²SCAN+rVV10", "before_relaxation": {"source": "a calculated one from the Alexandria database", "space_group": "Cm", "cell": {"a": 13.218, "b": 8.08, "c": 7.301, "beta": 104.22}, "sites": [["Ag", "2a", 0, 0, 0], ["Ag", "4b", 0.0903, 0.2731, 0.4776], ["Re", "2a", 0.5751, 0, 0.9827], ["Br", "2a", 0.4586, 0, 0.2068], ["Br", "2a", 0.6888, 0, 0.734], ["Br", "2a", 0.986, 0, 0.3567], ["Br", "4b", 0.191, 0.2794, 0.1638], ["Br", "4b", 0.4598, 0.2216, 0.7855]]}}, "values": {"formation_energy_eV_per_atom": -0.376, "energy_above_hull_meV_per_atom": 55, "cohesive_energy_eV_per_atom": 2.91, "band_gap_eV": 1.36, "gap_is_direct": false, "least_direct_gap_eV": 1.44, "density_g_per_cm3": 5.71, "volume_Å3_per_atom": 28.27, "magnetic_order": "antiferromagnetic", "kind_of_order_is_decided_in_this_method": true, "net_moment_μB_per_formula_unit": 0.0, "formation_energy_with_spin_orbit_eV_per_atom": -0.366, "band_gap_with_spin_orbit_eV": 1.2, "dimensions_of_bonding": 3, "is_polar": true, "nearest_neighbours_Å": {"Re–Br": 2.44, "Ag–Br": 2.6}, "neighbours": {"Ag1": "6 Br (4 at 2.60 to 2.98 and 2 at 3.51 Å) [2 more Br at 3.96 Å]", "Ag2": "4 Br at 2.60 to 2.81 Å and 1 Ag at 3.01 Å [AgBr₄, with angles of 86 to 150°]", "Re": "6 Br at 2.44 to 2.61 Å [ReBr₆ octahedron, angles 87 to 94°]", "Br1": "1 Re at 2.44 Å", "Br2": "1 Re at 2.61 Å and 3 Ag (2 at 2.78 and 1 at 2.98 Å)", "Br3": "3 Ag at 2.60 Å", "Br4": "1 Re at 2.48 Å and 2 Ag at 2.81 and 3.51 Å", "Br5": "1 Re at 2.55 Å and 2 Ag at 2.71 and 2.76 Å"}, "lowest_mixture_of_other_formulas": [{"formula": "Ag2ReBr6", "space_group": "R-3", "share_of_atoms": 0.818, "formation_energy_eV_per_atom": -0.43, "structure_is_by_analogy": true}, {"formula": "AgBr", "space_group": "Fm-3m", "share_of_atoms": 0.182, "formation_energy_eV_per_atom": -0.436, "structure_is_from": "the Materials Project"}], "energy_above_that_mixture_meV_per_atom": 55}, "notes_on_the_results": {"notes": ["DFT reaches this structure both by itself and after a learned potential has taken the relaxation's first steps. No distortion of lower symmetry was looked for, except any that an order of spins or orbitals brings, so the crystal may be unstable against one.", "The crystal's relaxation moved far from the starting structure.", "Through its 6 Br, Ag1 shares edges with 4 Ag and 2 Re, and a corner with 1 Re. Through its 4 Br, Ag2 shares edges with 2 Ag, and corners with 2 Ag (Ag–Br–Ag 71 to 108°) and 3 Re. Through its 6 Br, Re shares edges with 2 Ag, and corners with 7 Ag.", "The crystal's strongest bonds, judged by their lengths, formed layers before its relaxation, and now form a three-dimensional network. A bond that joins them, Ag–Br, has shortened from 4.87 to 2.71 Å."], "on_the_method": {"known_error": "On compounds with a large volume per atom in our tests, it missed measured formation enthalpies by 0.06 eV per atom and volumes by 1.7% on average. Its competing phases and elements may have used any of our builds. Put on one zero, their energies agreed within 0.13 meV per atom in nine of ten, but about one magnetic run in fifty ended in another state."}}, "run_times": {"relaxation_and_ground_state": ["The learned potential PET-MAD, first guess at the structure, which DFT may not use (11 atoms): 18 s on 4 vCPUs (AMD EPYC).", "Our DFT code, r²SCAN+rVV10 single point, 8 runs (11 atoms): from 15 s (3×3×3 k-mesh, light settings) to 38 s (30 k-points, spin-polarised) on 4 vCPUs, summing to 3.2 min.", "Our DFT code, r²SCAN+rVV10 single point, 15 runs (spin-polarised): from 11 s (22 atoms, 15 k-points, light settings) to 88 s (22 atoms, 108 k-points) on 16 vCPUs (Intel Xeon), summing to 7.5 min.", "Our DFT code, r²SCAN+rVV10 relaxation, 3 runs (11 atoms, spin-polarised): from 23 s (24 k-points, 2 steps) to 60 s (3×3×3 k-mesh, 16 steps) on 16 vCPUs (Intel Xeon), summing to 1.9 min.", "Our DFT code, r²SCAN+rVV10 single point with band energies, 3 runs (22 atoms, spin-polarised): from 26 s (12 k-points, bands at 12 k-points) to 3.4 min (108 k-points, bands at 94 k-points) on 16 vCPUs (Intel Xeon), summing to 6.0 min.", "Our DFT code, r²SCAN+rVV10+SOC single point with band energies, 2 runs (22 atoms, 12 k-points): 56 s (with a search for the band edges over many further k-points) and 83 s (bands at 12 k-points) on 16 vCPUs.", "Together these used 5.0 vCPU-hours."]}}